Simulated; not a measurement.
{"formula": "Sc2MgZn3", "space_group": "P4/mmm", "property": "relaxed structure and formation energy", "method": {"name": "r²SCAN", "program": "dft", "known_error": "On alloys and other crystals with few anions or none in our tests, it missed measured formation enthalpies by 0.05 eV per atom and volumes by 1.5% on average. Its competing phases and elements may have used any of our builds. Put on one zero, their energies agreed within 0.13 meV per atom in nine of ten, but about one magnetic run in fifty ended in another state."}, "notes": ["A learned potential took the relaxation's first steps, and DFT finished it. No distortion of lower symmetry was looked for, except any that an order of spins or orbitals brings, so the crystal may be unstable against one.", "The hull is built from a list of measured and predicted phases of these elements, in the same method. Most of those were relaxed by a learned potential and then loosely by DFT, which in a few left the potential's cell as it was.", "In our tests the cohesive energies of 22 transition metals missed by 0.4 eV per atom on average, and a compound carries its elements' errors in proportion.", "The states at the Fermi level are averaged over about 0.1 eV.", "A label such as Zn1 counts that element's sites, in the structure's order.", "The formation energy is relative to hcp Sc (ferromagnetic in r²SCAN, unlike the real metal; the moments lower that metal by about 40 meV per Sc atom), hcp Mg and hcp Zn."], "caution": "Some of these results are doubtful; see the notes after them.", "values": {"formation_energy_eV_per_atom": -0.306, "energy_above_hull_meV_per_atom": 50, "cohesive_energy_eV_per_atom": 2.67, "band_gap_eV": 0.0, "states_at_fermi_level_per_eV_per_atom": 0.53, "unenhanced_sommerfeld_coefficient_mJ_per_K2_per_mol_of_atoms": 1.24, "density_g_per_cm3": 4.75, "volume_Å3_per_atom": 18.09, "magnetic_order": "none", "dimensions_of_bonding": 3, "is_polar": false, "nearest_neighbours_Å": {"Mg–Zn": 2.86, "Sc–Zn": 2.86}, "neighbours": {"Sc": "8 Zn (4 at 2.86 and 4 at 2.87 Å), 5 Sc (4 at 3.30 and 1 at 3.33 Å) and 1 Mg at 3.31 Å", "Mg": "8 Zn at 2.86 Å, 4 Mg at 3.30 Å and 2 Sc at 3.31 Å", "Zn1": "8 Sc at 2.87 Å and 6 Zn (4 at 3.30 and 2 at 3.32 Å)", "Zn2": "4 Mg at 2.86 Å, 4 Sc at 2.86 Å and 6 Zn (4 at 3.30, 1 at 3.31 and 1 at 3.32 Å)"}, "lowest_mixture_of_other_formulas": [{"formula": "ScMgZn2", "space_group": "Fm-3m", "share_of_atoms": 0.667, "formation_energy_eV_per_atom": -0.33, "structure_is_from": "the Materials Project"}, {"formula": "ScZn", "space_group": "Pm-3m", "share_of_atoms": 0.333, "formation_energy_eV_per_atom": -0.407, "structure_is_from": "the Materials Project"}], "energy_above_that_mixture_meV_per_atom": 50}, "structure": {"cell": {"a": 3.302, "c": 9.951}, "sites": [["Sc", "2g", 0, 0, 0.3329], ["Mg", "1a", 0, 0, 0], ["Zn", "1d", 0.5, 0.5, 0.5], ["Zn", "2h", 0.5, 0.5, 0.1664]], "relaxed_in": "r²SCAN", "before_relaxation": {"source": "a calculated one from the Alexandria database", "space_group": "P4/mmm", "cell": {"a": 3.326, "c": 10.025}, "sites": [["Sc", "2g", 0, 0, 0.3329], ["Mg", "1a", 0, 0, 0], ["Zn", "1d", 0.5, 0.5, 0.5], ["Zn", "2h", 0.5, 0.5, 0.1684]]}}, "notes_on_the_results": {"notes": ["Another structure of this formula, one from Alexandria in space group P-3m1, lies 44 meV per atom below the crystal. That structure has a formation energy of −0.350 eV per atom and 17.9 Å³ per atom, and is listed with 12 atoms in its primitive cell. On its own mesh of k-points, that structure's gap is zero in r²SCAN.", "No lower state came from starting with parallel or opposed spins."]}, "run_times": {"relaxation_and_ground_state": ["The learned potential PET-MAD, first guess at the structure, which DFT may not use (6 atoms): 9 s on 4 vCPUs (AMD EPYC).", "r²SCAN single point, 11 runs: from 5 s (6 atoms, 288 k-points, light settings) to 21 s (12 atoms, 144 k-points, spin-polarised, light settings) on 4 vCPUs (Intel Xeon), summing to 2.2 min.", "r²SCAN relaxation (6 atoms, 384 k-points, 5 steps): 14 s on 4 vCPUs (Intel Xeon).", "r²SCAN single point with band energies (6 atoms, 392 k-points, bands at 205 k-points): 17 s on 4 vCPUs (Intel Xeon).", "Together these used 11 vCPU-minutes."]}}